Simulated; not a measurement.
{"formula": "MgFeO(BO3)", "space_group": "Pnma", "property": "band gap and magnetic moments under pressure", "method": {"name": "r²SCAN+U (U = 2.5 eV on Fe), from cells of slightly less and more volume with the shape and atoms relaxed, at 0 K", "program": "dft", "known_error": "In our tests of r²SCAN on nine mostly stiff crystals without moments, the gap's dE/d ln V was on average 1.0 eV from the measured one and its dE/dP 7 meV per GPa, though a soft crystal's error per GPa can be many times that, and those tests say nothing of a magnet's slopes."}, "notes": ["The remaining notes are on the crystal's structure and ground state.", "In our tests on oxides, the gap in r²SCAN with a U missed measured ones by 0.5 eV on average, and was about as often too wide as too narrow.", "r²SCAN+U can choose the wrong magnetic order, or give one to a crystal that really has none."], "caution": "Some of these results are doubtful; see the notes after them.", "structure": {"cell": {"a": 9.279, "b": 3.099, "c": 9.394}, "sites": [["Mg", "4c", 0.1023, 0.25, 0.1858], ["Fe", "4c", 0.116, 0.25, 0.5721], ["B", "4c", 0.1678, 0.25, 0.8724], ["O", "4c", 0.008, 0.25, 0.3853], ["O", "4c", 0.0236, 0.25, 0.8665], ["O", "4c", 0.24, 0.25, 0.0031], ["O", "4c", 0.248, 0.25, 0.7465]], "relaxed_in": "r²SCAN+U (U = 2.5 eV on Fe)", "starting_structure": "a calculated one from the Materials Project"}, "values": {"gap_slope_with_pressure_meV_per_GPa": 5.1, "gap_slope_with_log_volume_eV": -0.78, "least_direct_gap_slope_with_log_volume_eV": -0.83, "log_moment_slope_with_log_volume": 0.06, "hydrostatic_bulk_modulus_GPa": 155}, "ground_state": {"method": "r²SCAN+U", "program": "dft", "energy_above_hull_meV_per_atom": 8, "band_gap_eV": 2.4, "magnetic_order": "antiferromagnetic"}, "notes_on_the_results": {"notes": ["With 2% less and more volume (steps of 0.02 in ln V), and the shape and atoms relaxed, in the same magnetic order, the pressure changes by +3.24 and −2.96 GPa, which is a bulk modulus of 155 GPa. Each 1% of volume changes a by 0.30%, b by 0.44% and c by 0.27%.", "The r²SCAN+U gap changes by +16 meV when squeezed and by −16 meV when stretched, so dE/d ln V is −0.78 eV and dE/dP is 5.1 meV per GPa.", "The least direct gap changes by +17 meV when squeezed and by −17 meV when stretched, so its dE/d ln V is −0.83 eV and its dE/dP is 5.4 meV per GPa.", "The integral of the spin density's size, which is 0.66 μB per atom, changes by −0.13% when squeezed and by +0.12% when stretched, so d ln m/d ln V is 0.06.", "A slope of under 1 eV in the volume is within the method's error, so even its sign is unsure."]}, "run_times": {"this_property": ["r²SCAN+U relaxation in a fixed cell, 7 runs (56 atoms, 72 k-points, spin-polarised): from 65 s (1 step) to 2.6 min (5 steps) on 16 vCPUs (AMD EPYC), summing to 14 min.", "r²SCAN+U single point with band energies, 3 runs (56 atoms, 72 k-points, bands at 74 k-points, spin-polarised): 88 s to 1.9 min each on 16 vCPUs (AMD EPYC), summing to 5.1 min.", "Together these used 5.2 vCPU-hours."]}}